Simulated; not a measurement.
{"formula": "La2MnPt3As4", "space_group": "P-4m2", "property": "magnetic ground state among collinear orders", "method": {"name": "r²SCAN", "program": "dft", "known_error": "On metals of V to Ni other than oxides and halides in our tests, it told rightly whether a magnet has a net moment or is an antiferromagnet in 82 of 96, made strong magnets' net moments 14% too large on average, and gave moments to 13 of 22 that have no magnetic order. Its competing phases and elements may have used any of our builds. Put on one zero, their energies agreed within 0.13 meV per atom in nine of ten, but about one magnetic run in fifty ended in another state."}, "notes": ["The moments are spins alone, and a site's is that within a sphere whose radius is about 0.4 of its atom's shortest bond.", "The values with spin–orbit coupling rest on a further run, with no atom moved and the spins started along c. All the others leave it out.", "Plain r²SCAN's moments in the antiferromagnetic metals that we tested were about right where the measured ones are large, but 1 to 2 μB too high where those are about 2 μB or less. Plain r²SCAN also gives moments, small or large, to many metals that have no magnetic order."], "caution": "Some of these results are doubtful; see the notes after them.", "values": {"magnetic_order": "antiferromagnetic", "kind_of_order_is_decided_in_this_method": false, "net_moment_μB_per_formula_unit": 0.0, "site_moments_μB": {"Mn": [3.85, -3.85]}, "with_spin_orbit": {"sizes_of_spin_moments_μB": {"Mn": 3.84}}, "without_it_on_the_same_k_points": {"sizes_of_spin_moments_μB": {"Mn": 3.85}}, "list_of_orders": [{"order": "the ground state's order (spins opposed in all of the Mn–Mn pairs at 4.45 Å and all at 10.06 Å)", "energy_meV_per_magnetic_atom": -9.9}, {"order": "parallel spins", "energy_meV_per_magnetic_atom": 0}, {"order": "spins opposed in all of the Mn–Mn pairs at 4.45 Å and none at 10.06 Å", "energy_meV_per_magnetic_atom": 1.5}, {"order": "spins opposed in all of the Mn–Mn pairs at 4.45 Å and half at 10.06 Å", "energy_meV_per_magnetic_atom": 2.4}]}, "structure": {"cell": {"a": 4.437, "c": 10.091}, "sites": [["La", "2g", 0, 0.5, 0.2563], ["Mn", "1a", 0, 0, 0], ["Pt", "1b", 0.5, 0.5, 0], ["Pt", "2g", 0, 0.5, 0.6173], ["As", "1c", 0.5, 0.5, 0.5], ["As", "1d", 0, 0, 0.5], ["As", "2g", 0, 0.5, 0.8671]], "relaxed_in": "r²SCAN", "starting_structure": "a calculated one from the Alexandria database"}, "ground_state": {"method": "r²SCAN", "program": "dft", "energy_above_hull_meV_per_atom": 128}, "notes_on_the_results": {"notes": ["By their coarse meshes of k-points, the list's energies can be several meV off.", "The magnetic order is undecided, since the lowest states are too close to rank with confidence. One of them has a net moment of 4.3 μB per formula unit, and the values are for another. Spins are opposed in all of the Mn–Mn pairs at 4.44 Å and in none at 6.27 Å. The spins form alternating (111) layers, 3.0 Å apart.", "This is the lowest state found from seven collinear starts. The list's distances and energies, per Mn, are from rougher runs with fewer k-points, on the structure relaxed from parallel spins. With the two compared states relaxed and with the full k-points, this state lies 2.7 meV per Mn below parallel spins. The list leaves out further states, from +5.5 up."]}}